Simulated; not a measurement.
{"formula": "Y3Ga5O12", "space_group": "Ia-3d", "property": "the band gap as a Kohn–Sham gap plus an explicit derivative discontinuity", "method": {"name": "the GLLB-SC potential, starting from the crystal as relaxed in r²SCAN", "program": "GPAW 26.7.0", "run_in": "GLLB-SC", "in_general": "Kuisma and colleagues' potential (2010) models exact exchange, and jumps when an electron is added. It runs self-consistently on the ground state's structure, in any antiferromagnetic order, without spin–orbit coupling. Against measured gaps (Tran and Blaha's list, 2017), at measured cells, ours err by 0.35 eV without bias for 29 common s–p semiconductors. They average 0.8 eV too high for 19 wide-gap insulators, and 0.9 too low for four copper(I) compounds. GPAW gives the levels and the discontinuity, and our own scripts find the band edges. Any check in JDFTx uses pseudopotentials from an atomic solver of our own, since it can't read GPAW's files."}, "structure": {"cell": {"a": 12.282}, "sites": [["Y", "24c", 0.125, 0, 0.25], ["Ga", "16a", 0, 0, 0], ["Ga", "24d", 0.375, 0, 0.25], ["O", "96h", 0.0276, 0.0552, 0.6499]], "relaxed_in": "r²SCAN", "starting_structure": "a measured one from the Crystallography Open Database"}, "values": {"band_gap_in_GLLB-SC_in_eV": 6.31, "excess_of_the_least_direct_gap_over_the_band_gap_in_GLLB-SC_in_eV": 0}, "notes_on_the_results": {"notes": ["Band gap in GLLB-SC, by GPAW, on the structure that r²SCAN gave: 6.31 eV, direct, at Γ.", "The Kohn–Sham levels lie 4.61 eV apart, and the derivative discontinuity raises the empty ones by 1.70 eV.", "Band gap in r²SCAN itself, by our DFT code in the ground state: 4.27 eV, direct, at Γ."]}, "run_times": {"this_calculation": ["GPAW, GLLB-SC ground state and band-edge search (80 atoms, 3×3×3 k-mesh): 2.3 h on 16 vCPUs (AMD EPYC)."]}}